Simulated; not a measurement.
{"formula": "Nb5Ga2Ge", "space_group": "I4/mcm", "property": "relaxed structure and formation energy", "method": {"name": "r²SCAN", "program": "dft", "known_error": "On alloys and other crystals with few anions or none in our tests, it missed measured formation enthalpies by 0.05 eV per atom and volumes by 1.5% on average. Its competing phases and elements may have used any of our builds. Put on one zero, their energies agreed within 0.13 meV per atom in nine of ten, but about one magnetic run in fifty ended in another state."}, "notes": ["A learned potential took the relaxation's first steps, and DFT finished it. No distortion of lower symmetry was looked for, except any that an order of spins or orbitals brings, so the crystal may be unstable against one.", "The hull is built from a list of measured and predicted phases of these elements, in the same method. Most of those were relaxed by a learned potential and then loosely by DFT, which in a few left the potential's cell as it was.", "In our tests the cohesive energies of 22 transition metals missed by 0.4 eV per atom on average, and a compound carries its elements' errors in proportion.", "The states at the Fermi level are averaged over about 0.1 eV.", "A label such as Nb1 counts that element's sites, in the structure's order.", "The formation energy is relative to bcc Nb, α-Ga and diamond Ge."], "values": {"formation_energy_eV_per_atom": -0.444, "energy_above_hull_meV_per_atom": 32, "cohesive_energy_eV_per_atom": 5.66, "band_gap_eV": 0.0, "states_at_fermi_level_per_eV_per_atom": 0.72, "unenhanced_sommerfeld_coefficient_mJ_per_K2_per_mol_of_atoms": 1.7, "density_g_per_cm3": 8.37, "volume_Å3_per_atom": 16.78, "magnetic_order": "none", "dimensions_of_bonding": 3, "is_polar": false, "nearest_neighbours_Å": {"Ge–Ge": 2.54, "Nb–Nb": 2.54, "Nb–Ge": 2.71, "Nb–Ga": 2.72}, "neighbours": {"Nb1": "10 Nb (2 at 2.54 and 8 at 3.23 Å) and 4 Ga at 2.73 Å", "Nb2": "2 Ge at 2.71 Å, 4 Ga (1 at 2.72, 1 at 2.74 and 2 at 2.95 Å) and 9 Nb at 2.97 to 3.39 Å", "Ga": "10 Nb at 2.72 to 2.95 Å", "Ge": "2 Ge at 2.54 Å and 8 Nb at 2.71 Å"}, "shortest_distances_of_other_pairs_Å": {"Ga–Ga": 3.53}, "lowest_mixture_of_other_formulas": [{"formula": "Nb3Ga2", "space_group": "P4/mbm", "share_of_atoms": 0.625, "formation_energy_eV_per_atom": -0.449, "structure_is_from": "the Materials Project"}, {"formula": "Nb2Ge", "space_group": "Pnma", "share_of_atoms": 0.375, "formation_energy_eV_per_atom": -0.511, "structure_is_from": "Alexandria"}], "energy_above_that_mixture_meV_per_atom": 28}, "structure": {"cell": {"a": 10.282, "c": 5.08}, "sites": [["Nb", "4b", 0, 0.5, 0.25], ["Nb", "16k", 0.0749, 0.2206, 0], ["Ga", "8h", 0.1659, 0.6659, 0], ["Ge", "4a", 0, 0, 0.25]], "relaxed_in": "r²SCAN", "before_relaxation": {"source": "a calculated one, made by putting other elements into a structure from the Materials Project or the Crystallography Open Database and relaxing it with the learned potential PET-OMat", "space_group": "I4/mcm", "cell": {"a": 10.328, "c": 5.136}, "sites": [["Nb", "4b", 0, 0.5, 0.25], ["Nb", "16k", 0.075, 0.2214, 0], ["Ga", "8h", 0.1666, 0.6666, 0], ["Ge", "4a", 0, 0, 0.25]]}}, "notes_on_the_results": {"notes": ["The crystal lies 32 meV per atom above another structure of this formula, one from Alexandria in space group I4/mcm too but with its atoms arranged differently. That structure has a formation energy of −0.477 eV per atom and 16.9 Å³ per atom, and is listed with 16 atoms in its primitive cell. On its own mesh of k-points, that structure's gap is zero in r²SCAN.", "No lower state came from starting with parallel or opposed spins."]}, "run_times": {"relaxation_and_ground_state": ["The learned potential PET-MAD, first guess at the structure, which DFT may not use (16 atoms): 12 s on 4 vCPUs (AMD EPYC).", "r²SCAN single point, 6 runs (16 atoms): from 15 s (160 k-points, light settings) to 32 s (160 k-points, spin-polarised, light settings) on 4 vCPUs (Intel Xeon), summing to 2.5 min.", "r²SCAN single point, 5 runs (spin-polarised, light settings): from 10 s (16 atoms, 160 k-points) to 26 s (32 atoms, 80 k-points) on 16 vCPUs (Intel Xeon), summing to 85 s.", "r²SCAN relaxation (16 atoms, 160 k-points, 5 steps): 14 s on 16 vCPUs (Intel Xeon).", "r²SCAN single point with band energies (16 atoms, 160 k-points, bands at 129 k-points): 33 s on 16 vCPUs (Intel Xeon).", "Together these used 46 vCPU-minutes."]}}